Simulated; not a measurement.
{"material": "amorphous Si₇₄P₂₆ oxide", "nominal_atomic_percent": {"O": 68.05, "P": 8.31, "Si": 23.64}, "how_its_cells_were_made": "The learned potential PET-MAD-S 1.6 cooled 6 melts of about 98 atoms (starting temperature 4300 to 4500 K) at 95 to 99 K/ps, with its pressure corrected to DFT's, to 45% of their starting temperature, and then to 300 K in a few ps. VASP, in r²SCAN+rVV10 without spin, then relaxed each glass's atoms and volume at 0 K. Springs kept the hot anions from pairing. So fast a quench leaves more disorder than a real glass has, and the composition may really crystallise or unmix.", "cell": "Number 1 of 6. One cell's values scatter about the glass's.", "atoms_in_the_cell": {"O": 68, "P": 8, "Si": 24}, "structure": {"method": "A learned potential's quench, last relaxed in r²SCAN+rVV10 by our DFT code.", "cubic_cell_side_angstrom": 11.433, "positions_angstrom": {"O": [[6.61, 5.48, 10.51], [9.62, 2.7, 10.12], [8.61, 0.78, 0.31], [10.1, 1.04, 3.2], [1.14, 3.29, 3.92], [1.04, 0.82, 2.24], [4.28, 9.49, 11.39], [3.26, 11.21, 1.37], [10.74, 6.17, 6.7], [6.03, 5.89, 7.54], [6.3, 8.26, 6.62], [1.88, 7.06, 10.56], [2.97, 6.56, 3.38], [8.29, 6.93, 7.57], [3.65, 10.03, 6.78], [4.94, 3.88, 0.48], [3.58, 3.32, 5.06], [5.34, 5.6, 2.9], [7.8, 6.61, 2.78], [1.21, 9.27, 6.14], [10.46, 8.42, 0.6], [8.95, 6.96, 5.06], [2.57, 5.0, 0.33], [1.73, 9.87, 11.29], [7.27, 4.51, 1.39], [3.54, 3.3, 9.91], [4.0, 4.43, 7.74], [9.46, 2.37, 7.53], [7.09, 2.88, 10.76], [0.3, 1.95, 8.7], [7.9, 0.62, 9.51], [8.0, 2.27, 5.4], [2.84, 10.22, 4.31], [8.66, 7.23, 10.54], [9.16, 9.82, 10.2], [5.62, 2.12, 4.15], [6.65, 10.37, 11.08], [1.22, 6.73, 1.49], [2.78, 2.25, 7.85], [10.96, 10.36, 1.96], [4.48, 5.85, 5.45], [8.51, 9.82, 1.38], [2.93, 8.75, 1.83], [7.51, 8.94, 4.0], [0.32, 10.85, 4.22], [10.73, 4.43, 8.44], [1.58, 11.35, 7.68], [5.97, 3.7, 6.2], [7.27, 4.26, 3.96], [2.03, 8.94, 8.65], [11.04, 8.07, 9.53], [8.59, 4.64, 6.38], [1.69, 4.37, 8.69], [5.05, 7.95, 3.99], [5.76, 9.64, 2.13], [10.46, 3.31, 5.24], [6.53, 7.71, 9.1], [1.08, 8.37, 3.61], [1.23, 6.6, 8.05], [3.46, 1.55, 3.19], [3.92, 0.88, 5.52], [6.31, 7.81, 0.26], [5.44, 10.41, 4.66], [9.81, 8.36, 3.0], [1.04, 4.39, 6.26], [0.09, 5.33, 11.16], [0.89, 1.9, 6.06], [2.74, 2.36, 0.82]], "P": [[0.59, 3.27, 5.26], [2.96, 3.63, 8.52], [1.33, 5.96, 0.12], [9.84, 9.28, 1.73], [11.22, 0.17, 2.95], [2.94, 9.83, 0.67], [4.09, 2.07, 4.52], [6.75, 7.29, 7.6]], "Si": [[9.18, 6.15, 6.43], [8.49, 7.71, 3.74], [2.58, 1.16, 1.9], [8.12, 10.95, 10.77], [5.82, 9.34, 0.55], [6.48, 4.18, 0.03], [6.71, 3.09, 4.9], [7.06, 7.03, 10.49], [3.41, 3.63, 0.08], [1.35, 9.64, 4.58], [5.08, 4.95, 6.63], [4.47, 6.46, 3.95], [5.96, 9.23, 3.68], [2.13, 9.87, 7.35], [9.14, 3.13, 6.16], [2.05, 7.59, 2.58], [9.81, 8.38, 10.51], [1.34, 1.48, 7.57], [0.42, 5.27, 7.57], [1.15, 7.69, 9.21], [6.92, 5.26, 2.75], [4.02, 10.68, 5.34], [10.41, 2.89, 8.75], [8.31, 1.84, 10.52]]}}, "density": {"method": "The volume that VASP's r²SCAN+rVV10 gave after the learned potential's quench.", "known_error": "It was 4% from the measured density (root mean square) in 45 oxide glasses and dense films.", "g_per_cm3": 2.23}, "thermal_conductivity": {"method": "Calculated by the harmonic theory of Allen and Feldman, in r²SCAN+rVV10 without spin, by our plane-wave PAW DFT code. That relaxed the cell's atoms again at its volume, to 0.003 eV/Å, and found its force constants by perturbation theory, at 500 eV and Γ. They were interpolated to 4×4×4 wavevectors, with the long-ranged forces of the Born charges. A mode's diffusivity sums its couplings to the others by the heat flux, and we gave that sum's delta function a Gaussian's standard deviation of 1.5 meV, which is four spacings of the lower half of the modes. The modes have Bose–Einstein statistics, and the structure is frozen at every temperature. Anharmonicity, the long free paths of sound waves, any electrons' heat and a film's interfaces are left out.", "known_error": "It usually reads low, and it failed its check on films. For about 55 bulk oxide glasses at room temperature, it gave a median 0.8 of the measured value, and 0.65 to 1.1 for eight in ten. About a quarter of those were measured as diffusivities, which we multiplied by our own heat capacities. For 19 oxide and nitride films the median was 0.8 too, but that range was 0.5 to 1.6, and it predicted the changes between one laboratory's films no better than assuming none. In–Zn and In–Ga–Zn oxides read 0.45 to 0.75, and no oxide of Hf or Zr could be checked. Other temperatures are nearly unchecked, and the cold values can be much lower still, as Si₃N₄'s was at 100 K.", "at_300_k_w_per_m_k": 0.822, "along_x_y_and_z_at_300_k_w_per_m_k": [0.808, 0.912, 0.747], "by_temperature_w_per_m_k": {"100 K": 0.413, "150 K": 0.572, "200 K": 0.682, "250 K": 0.762, "300 K": 0.822, "400 K": 0.905, "500 K": 0.957, "600 K": 0.992}}, "dielectric_response": {"method": "Perturbation theory in r²SCAN+rVV10 by our DFT code, on a shifted 2×2×2 mesh, with the ions' part from the harmonic modes at Γ. One soft mode can dominate that part in a cell.", "known_error": "These weren't themselves checked against measurements. In 356 oxide cells both constants were a median 2% above those of a method in VASP, whose static constant erred by about 25% against measured oxides. That one was 1.6 to 1.8 times too high for five of nine films with much La or Zr, and only 0.4 to 0.6 of the four highest measured constants, those of Nb₂O₅, SrTa₂O₆, LaLuO₃ and a bismuth borate.", "electronic_dielectric_constant": 2.14, "static_dielectric_constant": 4.06, "mean_born_charges_e": {"O": -1.56, "P": 3.41, "Si": 3.28}}, "run_times": ["r²SCAN+rVV10 relaxation, perturbation theory with a field and Allen–Feldman sums in our DFT code (100 atoms): 451 s on 16 vCPUs (AMD EPYC)."]}